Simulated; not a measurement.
{"formula": "NbO2", "space_group": "I4_1/a", "property": "the elastic constants, and the bulk, shear and Young's moduli, in a hybrid", "method": {"name": "small strains in a hybrid, starting from the crystal as relaxed in B3LYP", "program": "dft", "run_in": "B3LYP", "as_run": ["The DFT code strained the relaxed crystal in B3LYP. Its stresses are corrected for a coarse k-mesh by runs of r²SCAN."], "in_general": "The crystal is strained slightly along each independent direction, in the hybrid that relaxed it and its own magnetic order. Each cell's atoms are relaxed on a coarse k-mesh, and r²SCAN's change of stress on a fine one corrects for that, except in a magnetic or correlated insulator, or where a strain nearly closes r²SCAN's gap. The moduli are Hill's means at 0 K. The DFT code relaxes the crystal and each strained cell's atoms, and gives the stresses. Our own scripts combine them and fit the constants."}, "notes": ["The DFT code strained the relaxed crystal in B3LYP. Its stresses are corrected for a coarse k-mesh by runs of r²SCAN."], "values": {"bulk_modulus_in_GPa": 226, "shear_modulus_in_GPa": 99, "Young's_modulus_in_GPa": 259}, "structure": {"origin_choice": 2, "cell": {"a": 13.83, "c": 6.003}, "sites": [["Nb", "16f", 0.1147, 0.1251, 0.474], ["Nb", "16f", 0.1249, 0.3852, 0.2202], ["O", "16f", 0.0132, 0.3745, -0.0057], ["O", "16f", 0.0246, 0.3752, 0.5004], ["O", "16f", 0.125, 0.0239, 0.7506], ["O", "16f", 0.1248, 0.0137, 0.2555]], "relaxed_in": "B3LYP", "starting_structure": "a measured one from the Crystallography Open Database"}, "notes_on_the_results": {"notes": ["Elastic constants in GPa (atoms relaxed under strains of about 1%, x along a and y in the plane of a and b): C₁₁ = 405, C₁₂ = 104, C₁₃ = 159, C₃₃ = 380, C₄₄ = 96.5, C₆₆ = 63.9, C₁₆ = −0.1.", "A polycrystal, by Hill's mean: bulk modulus 226 GPa, shear modulus 98.9 GPa, Young's modulus 259 GPa, Poisson's ratio 0.31.", "Held at the hybrid's lattice and not its own, and with its atoms relaxed, r²SCAN gives a bulk modulus of 216 GPa and a shear modulus of 89.7 GPa."]}, "run_times": {"this_calculation": ["r²SCAN relaxation in a fixed cell for the elastic constants, 5 runs (48 atoms, 160 k-points): from 98 s (7 steps) to 6.0 min (8 steps) on 16 vCPUs, summing to 19 min.", "B3LYP relaxation in a fixed cell for the elastic constants, 4 runs (48 atoms, 3 k-points): from 29 s (5 steps) to 98 s (6 steps) on 16 vCPUs, summing to 3.5 min.", "r²SCAN single point for the elastic constants, 4 runs (48 atoms, 3 k-points): 10 to 11 s each on 4 vCPUs (AMD EPYC), summing to 43 s.", "r²SCAN single point for the elastic constants, 4 runs (48 atoms, 160 k-points): 33 s to 2.3 min each on 16 vCPUs, summing to 4.4 min.", "Together these used 7.3 vCPU-hours."]}}